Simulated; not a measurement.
{"formula": "PdO", "space_group": "P4_2/mmc", "property": "lattice thermal conductivity", "of": {"temperature_K": 300}, "method": {"name": "the phonons' Boltzmann equation with three-phonon, four-phonon and isotope scattering but none by electrons, and wave-like tunnelling between branches, on forces from r²SCAN", "program": "The DFT code, phono3py 4.13 and FourPhonon 1.3, with our own scripts for the force constants", "known_error": "In our test on six metals, against the lattice's part in published calculations that have the electrons' scattering, three came within 15% and three were about 2 to 4 times too high, and four carbides and nitrides that we checked for their high values were 4 to 9 times too high."}, "notes": ["The conductivity is a mean over directions, for the perfect lattice as it is at 0 K, whether or not that survives to this temperature.", "The force constants were fitted to the forces in 96 randomly displaced supercells, without the long-range forces of Born charges, which need a gap.", "In r²SCAN the crystal has no gap, or one of under 0.1 eV. Heat that electrons carry, which is most of a good metal's, is left out, and so is their scattering of phonons. In our test, InAs, InSb and black phosphorus, whose calculated gaps are under 0.1 eV, came within 13% of their measured conductivities. Cu, TiC and θ-TaN came within 15% of the lattice's part in published calculations that have that scattering, but W was 4 times as high. Al was about 2 to 3.5 times as high as published even without it. TiN, HfN, TaC and NbC, which were checked for their high values, were 4 to 9 times as high as published lattice parts.", "The strongest bonds set the cubic forces' share, which says little of a loosely held atom.", "The carriers' medians are weighted by the heat that each mode carries, and that of the free path needn't be the product of the other two. These medians follow whichever modes still carry the heat, so more scattering can raise them.", "Branches are counted from the lowest at each wavevector.", "The phonons' mesh has 3,971 wavevectors, and a listed mode's share of the heat is that of all its equivalent wavevectors together. The modes nearest Γ also stand for the longer waves that the mesh misses, so their shares, and those of the lowest frequencies, depend on the mesh.", "The grains' walls are taken to scatter every phonon. The values by axis within one grain include tunnelling.", "The heat capacity and the diffusivity too are the vibrations' alone.", "The supercells' electrons are smeared by 0.2 eV, which weakens any anomaly that comes from the Fermi surface.", "Wavevectors q are in the reciprocal axes of the conventional cell."], "caution": "The crystal's structure or ground state is in some doubt; see the notes after the results.", "values": {"conductivity_W_per_m_K": 83, "conductivity_by_axis_W_per_m_K": {"a": 84, "b": 84, "c": 81}, "isotopically_pure_conductivity_W_per_m_K": 99, "conductivity_in_100_nm_grains_W_per_m_K": 37, "conductivity_by_axis_within_one_100_nm_grain_W_per_m_K": {"a": 39, "b": 39, "c": 34}, "frequency_below_which_heat_is_carried_in_100_nm_grains_cm-1": {"50%": 131, "90%": 237}, "percent_of_heat_by_the_lowest_three_branches_in_100_nm_grains": 62, "lattice_thermal_diffusivity_mm2_per_s": 32, "isochoric_heat_capacity_MJ_per_m3_K": 2.55, "heat_carriers": {"median_free_path_nm": 130, "median_speed_km_per_s": 3.1, "median_lifetime_ps": 34, "percent_of_heat_capacity_that_carries_half_the_heat": 5.6}, "frequency_below_which_heat_is_carried_cm-1": {"50%": 100, "90%": 204}, "percent_of_heat_by_frequency_cm-1": {"0 to 25": 6, "25 to 50": 14, "50 to 75": 15, "75 to 100": 16, "100 to 125": 13, "125 to 150": 9, "150 to 175": 10, "175 to 200": 8, "200 to 225": 4, "225 to 250": 3, "over 250": 4}, "percent_of_heat_by_branch": {"1": 31, "2": 21, "3": 22, "4": 8, "5": 12, "6": 3, "7 to 12": 3}, "modes_that_carry_the_most_heat": [{"branch": 2, "at": "q = (1/19, 0, 0)", "equivalent_wavevectors": 4, "frequency_cm-1": 11, "speed_km_per_s": 1.9, "lifetime_ps": 2700, "percent_of_heat": 1.9}, {"branch": 3, "at": "q = (1/19, 0, 1/11)", "equivalent_wavevectors": 8, "frequency_cm-1": 45, "speed_km_per_s": 5.8, "lifetime_ps": 130, "percent_of_heat": 1.4}, {"branch": 3, "at": "q = (1/19, 0, 0)", "equivalent_wavevectors": 4, "frequency_cm-1": 31, "speed_km_per_s": 5.2, "lifetime_ps": 210, "percent_of_heat": 1.1}, {"branch": 3, "at": "q = (0, 0, 1/11)", "equivalent_wavevectors": 2, "frequency_cm-1": 37, "speed_km_per_s": 6.6, "lifetime_ps": 260, "percent_of_heat": 1.1}, {"branch": 3, "at": "q = (1/19, 1/19, 1/11)", "equivalent_wavevectors": 8, "frequency_cm-1": 51, "speed_km_per_s": 5.4, "lifetime_ps": 120, "percent_of_heat": 1.1}, {"branch": 1, "at": "q = (1/19, 0, 1/11)", "equivalent_wavevectors": 8, "frequency_cm-1": 15, "speed_km_per_s": 2.0, "lifetime_ps": 610, "percent_of_heat": 0.8}, {"branch": 3, "at": "q = (1/19, 1/19, 0)", "equivalent_wavevectors": 4, "frequency_cm-1": 38, "speed_km_per_s": 4.6, "lifetime_ps": 230, "percent_of_heat": 0.8}, {"branch": 3, "at": "q = (2/19, 1/19, 1/11)", "equivalent_wavevectors": 16, "frequency_cm-1": 69, "speed_km_per_s": 4.9, "lifetime_ps": 66, "percent_of_heat": 0.8}], "heat_capacity_weighted_anharmonic_linewidth_percent_of_frequency": 0.32, "cubic_forces_at_classical_thermal_displacements_percent_of_harmonic": 14, "four_phonon_percent_of_heat_carrying_phonons_scattering": 9, "tunnelling_percent_of_conductivity": 0}, "structure": {"cell": {"a": 3.054, "c": 5.365}, "sites": [["Pd", "2c", 0, 0.5, 0], ["O", "2e", 0, 0, 0.25]], "relaxed_in": "r²SCAN", "starting_structure": "a calculated one from the Open Quantum Materials Database"}, "ground_state": {"method": "r²SCAN", "program": "dft", "energy_above_hull_meV_per_atom": 0, "magnetic_order": "none"}, "notes_on_the_results": {"notes": ["The conductivity would be 13% higher without four-phonon scattering, and 7% lower in the relaxation-time approximation.", "Our own correction for the longest sound waves, which phono3py's mesh samples poorly, gives 4% of the conductivity.", "By the fitted force constants, the lowest optical mode at Γ is 156 cm⁻¹, moving the atoms mostly perpendicular to c, with 98% of its kinetic energy on Pd; and the lowest mode of the waves that double the cell, at Z, is 55 cm⁻¹, moving the atoms mostly perpendicular to c, with 80% of its kinetic energy on Pd and 20% on O. A mode can be low because its atoms are heavy, so these shares needn't show which atom is held most loosely.", "A separate calculation of its harmonic spectrum, by frozen waves, found no imaginary mode at its own wavevectors.", "The remaining notes are on the crystal's structure and ground state.", "The crystal's relaxation began in space group C2/c with 4 atoms in the primitive cell, and ended within 0.03 Å of the higher symmetry of space group P4_2/mmc.", "The ground state's bands, in r²SCAN, touch or overlap only slightly, and that functional can close a real gap."]}, "run_times": {"this_property": ["Drawing of randomly displaced supercells: 1 s on 4 vCPUs (Intel Xeon).", "r²SCAN single point, 88 runs: from 7 s (20 atoms, 4×4×4 k-mesh) to 63 s (32 atoms, 120 k-points) on 16 vCPUs, summing to 25 min.", "r²SCAN single point, 12 runs (16 atoms): from 14 s (4×4×4 k-mesh) to 29 s (96 k-points) on 4 vCPUs (Intel Xeon), summing to 4.2 min.", "phono3py and FourPhonon, phonon Boltzmann transport with three-phonon scattering and randomly sampled four-phonon processes, after a fit of force constants to given forces (4 atoms, 3,971 three-phonon q-points): 2.7 min on 16 vCPUs (Intel Xeon).", "Together these used 7.7 vCPU-hours."]}}